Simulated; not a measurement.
{"formula": "AsS2", "space_group": "P-1", "property": "refractive index and optical absorption", "method": {"name": "r²SCAN+rVV10 by independent particles, moved to HSE06's gap, without excitons, local fields, phonons or spin–orbit coupling", "program": "dft", "known_error": "In our tests on 54 crystals with direct gaps over 1.2 eV, it missed the refractive index measured below the gap by 3% on average, while Abbe numbers were about a quarter too high, and absorption near the edge was often only half the measured."}, "notes": ["Local fields would lower the index and the absorption most for light polarised perpendicular to its chains.", "The onsets share the error of HSE06's gap. In our tests on 150 semiconductors to which it gave 1 to 4 eV, HSE06 missed the measured gap by 0.3 eV on average, and was up to about 1 eV too narrow in ionic ones.", "Coordinates of k are in the reciprocal axes of the conventional cell.", "The remaining notes are on the crystal's structure and ground state.", "The gap in r²SCAN+rVV10 is typically 20 to 30% too narrow, by our tests."], "caution": "The crystal's structure or ground state is in some doubt; see the notes after the results.", "structure": {"cell": {"a": 3.878, "b": 5.65, "c": 7.351, "alpha": 68.69, "beta": 75.16, "gamma": 83.05}, "sites": [["As", "2i", 0.2328, 0.427, 0.2235], ["S", "2i", 0.2674, 0.7641, 0.9393], ["S", "2i", 0.4727, 0.3548, 0.6394]], "relaxed_in": "r²SCAN+rVV10", "starting_structure": "a calculated one from the Alexandria database"}, "values": {"refractive_index_at_long_wavelengths": 2.83, "electronic_permittivity": 8.01, "refractive_index_at_589_nm": 3.19, "refractive_index_at_589_nm_by_polarisation": {"at 31° from b": 2.67, "at 9° from c": 3.36, "nearly perpendicular to the bc plane": 3.49}, "birefringence_at_long_wavelengths": 0.499, "birefringence_at_589_nm": 0.82, "abbe_number": null, "onset_of_direct_absorption_at_1_per_μm_eV": 2.49, "onset_above_band_gap_eV": 0.17, "onset_of_direct_absorption_at_10_per_μm_eV": 2.69, "direct_absorption_at_589_nm_per_μm": 0, "efficiency_of_an_ideal_solar_cell_0.5_μm_thick_by_direct_absorption_percent": 11.7}, "ground_state": {"method": "r²SCAN+rVV10", "program": "dft", "energy_above_hull_meV_per_atom": 78, "magnetic_order": "none"}, "notes_on_the_results": {"notes": ["Every transition is moved up by 0.66 eV, which makes the least direct gap 2.47 eV, as in HSE06. The band gap in HSE06 is 2.32 eV, and without phonons nothing is absorbed between the two.", "The transition across r²SCAN+rVV10's least direct gap, at a point near k = (0.14, −0.2, 0.43), is allowed: its Kane energy 2|p|²/m is 1.41 eV, as a mean over polarisations.", "Some polarisation reaches 1 per μm at 2.47 eV, and at 2.69 eV all of them do, a spread of 0.22 eV. The first polarisation lies at 23° from a and the last at 44° from b, 85° apart.", "Up to 9 eV, the mean ε₂, smoothed, has peaks of 8.0 at 3.2 eV and 11 at 4.3 eV.", "The mean index rises by 0.5583 from 656 to 486 nm, for an Abbe number of 3.9, which doesn't count, since the crystal absorbs at or near those wavelengths.", "Sunlight (AM1.5G) offers 8.7 mA/cm² above the band gap of 2.32 eV, of which a film 500 nm thick on a mirror, with no reflection at its front, absorbs 6.3 by direct transitions. With only the radiative loss of a perfect absorber with that gap, a film's efficiency would be 11.7%.", "The remaining notes are on the crystal's structure and ground state.", "Another structure of this formula, one from OQMD in space group C2, whose strongest bonds, judged by their lengths, form layers, lies 62 meV per atom below the crystal.", "Another structure of this formula, one from the Materials Project in space group P2_1, lies 59 meV per atom below the crystal."]}, "run_times": {"this_property": ["HSE06 single point with band energies (6 atoms, 72 k-points, bands at 9 k-points): 12 s on 16 vCPUs (AMD EPYC).", "r²SCAN+rVV10 single point with independent-particle optics, 2 runs (6 atoms, 140 k-points): 17 s (1 k-point for the optics, 11 empty bands) and 2.5 min (28 empty bands) on 4 vCPUs (AMD EPYC).", "Together these used 14 vCPU-minutes."]}}